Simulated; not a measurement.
{"formula": "Sc4SnN2S", "space_group": "P-6m2", "property": "Bader charges", "method": {"name": "r²SCAN, with Bader's analysis of the density", "program": "our DFT code", "known_error": "In our tests on over 100 crystals, our DFT code's and VASP's mean charges of an element differed by 0.01 e in the median, and by about 0.3 e at most, in perchlorates, where our DFT code's match a calculation with all the electrons."}, "notes": ["Sites are numbered by element in the order of the structure's list, and are given only where an element's atoms differ by 0.05 e or more.", "A Bader charge is not an oxidation state: in a salt it's usually smaller, and in an alloy it also counts how the atoms share the space.", "Our own script averages the atoms' charges, and gives any maximum of the density on a bond between two like atoms of a non-metal or metalloid to those atoms.", "Electrons between the atoms, as in an electride, count as an atom's unless the density has a maximum there.", "The values leave out spin–orbit coupling."], "values": {"mean_charges_e": {"Sc": 1.66, "Sn": -1.15, "N": -2.02, "S": -1.43}, "charges_of_unlike_sites_e": {"Sc1": 1.72, "Sc2": 1.59}, "mean_basin_volumes_Å3": {"Sc": 10.3, "Sn": 31.4, "N": 15.4, "S": 22.1}}, "structure": {"cell": {"a": 3.328, "c": 13.057}, "sites": [["Sc", "2g", 0, 0, 0.3653], ["Sc", "2h", "1/3", "2/3", 0.1837], ["Sn", "1a", 0, 0, 0], ["N", "2i", "2/3", "1/3", 0.2743], ["S", "1d", "1/3", "2/3", 0.5]], "relaxed_in": "r²SCAN", "starting_structure": "a calculated one from the Open Quantum Materials Database"}, "ground_state": {"method": "r²SCAN", "program": "our DFT code", "energy_above_hull_meV_per_atom": 45, "magnetic_order": "none"}, "run_times": {"this_property": ["Our DFT code, r²SCAN single point with Bader charges (8 atoms, 900 k-points): 23 s on 4 vCPUs (AMD EPYC)."]}}